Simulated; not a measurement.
{"formula": "Ba5Pd2Sn", "space_group": "I4/mcm", "property": "orbital make-up of the electronic states", "method": {"name": "r²SCAN, with Löwdin's projections of the states", "program": "our DFT code", "known_error": "In our tests on 61 crystals, our DFT code and VASP agreed within 0.05 eV on a centre and 1 point on a share nine times in ten, but another choice of orbitals often changes a share by 10 to 60% of itself, and typically moves a centre by 0.1 eV, or by 0.3 for an early metal's d and 0.7 for a metal's p."}, "notes": ["Our DFT code projects the states on free atoms' orbitals, made orthogonal by Löwdin's method, and our own script averages over energy, so counts and shares are approximate.", "The values leave out spin–orbit coupling."], "caution": "Some of these results are doubtful; see the notes after them.", "values": {"filled_shells": null, "shares_at_the_fermi_level_percent": null}, "structure": {"cell": {"a": 8.75, "c": 15.824}, "sites": [["Ba", "4c", 0, 0, 0], ["Ba", "16l", 0.1701, 0.6701, 0.1378], ["Pd", "8h", 0.3833, 0.8833, 0], ["Sn", "4a", 0, 0, 0.25]], "relaxed_in": "r²SCAN", "starting_structure": "a calculated one from the Alexandria database"}, "ground_state": {"method": "r²SCAN", "program": "our DFT code", "energy_above_hull_meV_per_atom": 21, "magnetic_order": "ferromagnetic", "kind_of_order_is_decided_in_this_method": false}, "notes_on_the_results": {"notes": ["A run for this analysis departs from the ground state's: a moment differs by 0.41 μB. So one of the two isn't converged, or they are in different states. For that reason its figures, which follow, don't count as the crystal's values. Filled states per atom, of the shells that this analysis covers, with their centre, and in brackets their mean energies around the 10% and the 90% mark: Ba 5p, 6.0 electrons at −14.41 eV (−14.91 to −14.15); Pd 4d, 9.7 electrons at −2.79 eV (−3.27 to −2.26); Sn 5s, 1.8 electrons at −6.73 eV (−6.85 to −5.90); Sn 5p, 4.2 electrons at −1.33 eV (−2.27 to −0.80). Energies are from the Fermi level, and states are counted down to −12 eV, or −17 for Ba 5p, Sn 5s and Sn 5p. A shell may have gaps between its marks, and a little weight in a distant band can pull either one far out.", "A run for this analysis departs from the ground state's: a moment differs by 0.41 μB. So one of the two isn't converged, or they are in different states. For that reason its figures, which follow, don't count as the crystal's values. States at the Fermi level, per eV and per atom of each element: Ba 5d 0.826, Pd 4d 0.113, Sn 5s 0.031 and Sn 5p 0.467. So the states there are 66% Ba 5d, 4% Pd 4d, 7% Sn 5p and 23% in other orbitals. The d shell of Ba is wide enough to take in part of its neighbours' states, so its share can be too high. All the states, of both spins, per eV and atom: 0.786 at the Fermi level. Below it they average 0.665 over 0.3 eV and 0.554 over 1.5 eV, and above it 0.884 and 1.208. Within 1.5 eV of the Fermi level, and averaged over about 0.1 eV, that density is highest (1.85) at +1.15 eV. It is lowest (0.067) at −0.60 eV.", "The remaining notes are on the crystal's structure and ground state.", "The magnetic order is undecided, since a rougher run with opposed spins, which are slight within the atomic spheres, ended near or below parallel spins and wasn't followed up. DFT often gives a metal weak moments that the real one lacks, so this one's may not be real."]}, "run_times": {"this_property": ["Our DFT code, r²SCAN single point with density of states, 4 runs (16 atoms, 9×9×9 k-mesh for the density of states, spin-polarised): from 2.1 min (5×5×5 k-mesh) to 4.2 min (7×7×7 k-mesh) on 16 vCPUs (AMD EPYC), summing to 13 min.", "Of these, the runs added for the analysis of the shells (methods run: r²SCAN) used 1.8 vCPU-hours.", "Of these, the runs added for the analysis of the Fermi level (methods run: r²SCAN) used 1.7 vCPU-hours.", "A calculation may also rest on runs that weren't added for it."]}}